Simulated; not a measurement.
{"formula": "BaYbCdP2", "space_group": "Cmc2_1", "property": "band gap", "method": {"name": "HSE06, without phonons or spin–orbit coupling, but for the values that name the coupling", "program": "dft", "known_error": "In our tests on two compounds of divalent ytterbium, HSE06's gap without spin–orbit coupling was 0.3 and 0.85 eV narrower than the measured one."}, "notes": ["The change that spin–orbit coupling makes to the gap is from HSE06 made self-consistent with it.", "HSE06 puts ytterbium's filled 4f levels too high, so a gap that starts from them is too narrow, and far too narrow with the coupling.", "Coordinates of k are in the reciprocal axes of the conventional cell.", "The remaining notes are on the crystal's structure and ground state.", "r²SCAN binds trivalent Yb too weakly, by about 0.6 eV for each Yb atom beyond its usual error, and divalent YbCl₂ by 0.4, in our tests against measurement."], "caution": "The crystal's structure or ground state is in some doubt; see the notes after the results.", "structure": {"cell": {"a": 4.27, "b": 17.498, "c": 6.848}, "sites": [["Ba", "4a", 0, 0.1972, 0], ["Yb", "4a", 0, 0.0275, 0.3056], ["Cd", "4a", 0, 0.4033, 0.1368], ["P", "4a", 0, 0.1652, 0.5171], ["P", "4a", 0, 0.4482, 0.5151]], "relaxed_in": "r²SCAN+rVV10", "starting_structure": "a calculated one from the Open Quantum Materials Database"}, "values": {"band_gap_eV": 0.76, "gap_type": "indirect", "valence_top_at": "Γ", "conduction_bottom_at": "zone-boundary point k = (0, 1, 0)", "least_direct_gap_eV": 0.96, "least_direct_gap_at": "zone-boundary point k = (0, 1, 0)", "band_gap_with_spin_orbit_eV": 0.43, "least_direct_gap_with_spin_orbit_eV": 0.52}, "ground_state": {"method": "r²SCAN+rVV10", "program": "dft", "energy_above_hull_meV_per_atom": 0, "band_gap_eV": 0.0, "band_gap_with_spin_orbit_eV": 0.0, "magnetic_order": "none"}, "notes_on_the_results": {"notes": ["The structure was relaxed as a metal's, since r²SCAN+rVV10 leaves it no gap.", "The remaining notes are on the crystal's structure and ground state.", "r²SCAN puts ytterbium's filled 4f states too high, which often closes a gap. In that functional the crystal's electrons nearly fill whole bands, so the real one may well be a semiconductor.", "Spin–orbit coupling takes the ground state's density of states at the Fermi level from 0.20 to 2.28 per eV per atom. So large a change may come from a sharp peak, and is then unreliable."]}, "run_times": {"this_property": ["HSE06 single point with band energies, 6 runs (10 atoms): from 1.9 min (36 k-points, bands at 7 k-points) to 6.4 min (80 k-points, bands at 7 k-points) on 16 vCPUs, summing to 23 min.", "HSE06+SOC single point with band energies, 2 runs (10 atoms, 36 k-points): 4.6 min (bands at 1 k-point) and 6.1 min (bands at 4 k-points) on 32 vCPUs (Intel Xeon).", "Together these used 12 vCPU-hours."]}}